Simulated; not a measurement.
{"formula": "Cs2CrBr2Cl2", "space_group": "Cmce", "property": "refractive index and optical absorption", "method": {"name": "r²SCAN+U+rVV10 by independent particles, moved to HSE06's gap, without excitons, local fields, phonons or spin–orbit coupling", "program": "dft", "known_error": "We have no test on magnets, and in our tests on 54 other crystals with direct gaps over 1.2 eV, it missed the refractive index measured below the gap by 3% on average."}, "notes": ["In a magnet one shift for all transitions is crude, and those within an ion's own shell, which colour many such crystals, are missing.", "The onsets share the error of HSE06's gap. In our tests on 44 magnetic insulators of 3d metals, HSE06 missed the measured gap, mostly an edge of absorption, by 0.7 eV on average, and was usually too wide.", "Coordinates of k are in the reciprocal axes of the conventional cell.", "The remaining notes are on the crystal's structure and ground state.", "In our tests on five chlorides and bromides, the gap in r²SCAN with a U was up to 1.5 eV too narrow.", "r²SCAN+U+rVV10 can choose the wrong magnetic order, or give one to a crystal that really has none."], "caution": "The crystal's structure or ground state is in some doubt; see the notes after the results.", "values": {"refractive_index_at_long_wavelengths": 1.76, "electronic_permittivity": 3.1, "refractive_index_at_589_nm": 1.82, "refractive_index_at_589_nm_by_polarisation": {"along a": 1.76, "along b": 1.85, "along c": 1.85}, "birefringence_at_long_wavelengths": 0.039, "birefringence_at_589_nm": 0.087, "abbe_number": 12, "onset_of_direct_absorption_at_1_per_μm_eV": 3.22, "onset_above_band_gap_eV": 0.02, "onset_of_direct_absorption_at_10_per_μm_eV": 3.23, "direct_absorption_at_589_nm_per_μm": 0, "efficiency_of_an_ideal_solar_cell_0.5_μm_thick_by_direct_absorption_percent": 2.7}, "structure": {"cell": {"a": 17.071, "b": 7.387, "c": 7.387}, "sites": [["Cs", "8d", 0.3631, 0, 0], ["Cr", "4a", 0, 0, 0], ["Br", "8d", 0.1519, 0, 0], ["Cl", "8f", 0, 0.2294, 0.2294]], "relaxed_in": "r²SCAN+U+rVV10 (U = 1 eV on Cr)", "starting_structure": "a calculated one, made by putting other elements into a structure from the Materials Project or the Crystallography Open Database and relaxing it with the learned potential PET-OMat"}, "ground_state": {"method": "r²SCAN+U+rVV10", "program": "dft", "energy_above_hull_meV_per_atom": 0, "magnetic_order": "ferromagnetic", "kind_of_order_is_decided_in_this_method": false}, "notes_on_the_results": {"notes": ["Every transition is moved up by 1.58 eV, which makes the least direct gap 3.22 eV, as in HSE06. The band gap in HSE06 is 3.19 eV, and without phonons nothing is absorbed between the two.", "The transition across r²SCAN+U+rVV10's least direct gap, at a point near k = (1, 0.33, 0), is weak: its Kane energy 2|p|²/m is 0.32 eV, as a mean over polarisations (0.00 along a, 0.00 along b and 0.96 along c). The first transition at that point whose mean Kane energy is 1 eV or more lies 2.85 eV higher. But absorption is strong just above that gap, so the transition across the least direct gap doesn't describe the edge.", "Some polarisation reaches 1 per μm at 3.22 eV, and at 4.08 eV all of them do, a spread of 0.87 eV. By axis, it is first reached at 4.08 eV along a, 3.22 eV along b and 3.22 eV along c. In between, the strongest absorption falls back to 1.3 per μm, at 4.07 eV.", "Up to 10 eV, the mean ε₂, smoothed by 0.1 eV, has 6 peaks, of which the lowest in energy and the most prominent are 2.7 at 3.4 eV, 0.96 at 6.2 eV, 2.7 at 7.7 eV and 2.6 at 8.6 eV.", "Sunlight (AM1.5G) offers 1.1 mA/cm² above the band gap of 3.19 eV, of which a film 500 nm thick on a mirror, with no reflection at its front, absorbs 1.0. With only the radiative loss of a perfect absorber with that gap, a film's efficiency would be 2.7%.", "The remaining notes are on the crystal's structure and ground state.", "The magnetic order is undecided, since the lowest states are too close to rank with confidence.", "The gap depends on the order: in r²SCAN+U+rVV10 and on the same k-points, another state, with opposed spins and no net moment, has a gap that is 0.05 eV wider."]}, "run_times": {"this_property": ["HSE06 single point with band energies (14 atoms, 3×3×3 k-mesh, bands at 10 k-points, spin-polarised): 70 s on 16 vCPUs (AMD EPYC).", "r²SCAN+U+rVV10 single point with independent-particle optics (14 atoms, 96 k-points, 48-point k-mesh for the optics, 155 bands, k·p interpolation between the k-points, spin-polarised): 63 s on 16 vCPUs (Intel Xeon).", "r²SCAN+U+rVV10 single point with independent-particle optics (14 atoms, 96 k-points, 1 k-point for the optics, 38 empty bands, spin-polarised): 59 s on 16 vCPUs (Intel Xeon).", "Together these used 51 vCPU-minutes."]}}